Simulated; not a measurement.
{"title": "Dissociative adsorption, on bare Al(111): AlMe₂(OiPr) monomer dissociates at its bond to Me", "sort": "dissociative adsorption", "process": "Steps of this sort occur in chemical vapour and atomic layer deposition. These molecules and this surface are one of many combinations that were calculated for comparison, and need not be a working process.", "equation": "AlMe₂(OiPr) → AlMe(OiPr)* + Me*", "notation": "A star marks what is bound to the surface. Me is methyl and OiPr is isopropoxo. AlMe₂(OiPr) arrives as a monomer. Such compounds can form dimers or chains, and the energies leave out what it takes to part those.", "surface": "bare Al(111)", "molecules": ["AlMe₂(OiPr), isopropoxodimethylaluminium (DMAI)"], "series": [{"series": "on several surfaces: AlMe₂(OiPr) monomer dissociates at its bond to Me", "what_changes": "the surface", "here": "bare Al(111)"}, {"series": "on bare Al(111): a precursor of Al dissociates at its bond to Me", "what_changes": "the rest of the precursor", "here": "AlMe₂(OiPr) monomer"}], "method": {"slab": "The slab was cut from the bulk crystal, with 4 atomic layers. The lowest 2 are held at the bulk's places. The cell has r²SCAN+rVV10's own lattice constants. For this record DFT relaxed all but the 32 held atoms of the slab's 64 (Al₆₄), in a periodic cell of 11.28 by 11.28 Å at 120° (1.10 nm²) that is 25 Å high.", "dft": "Plane-wave PAW DFT in our DFT code, with a cutoff of 540 eV (around which the plane waves fade out), a 3×3 mesh of k-points centred on Γ, Gaussian smearing of 0.2 eV and a dipole correction. Each gas is one molecule in a box, at the same cutoff. Structures were converged on r²SCAN+rVV10's own forces, to 0.03 eV/Å unless a doubt says otherwise, by our optimiser, in which a learned potential only chooses the next point. Each energy is then a single point with a search for lower electronic states, magnetic ones included. The values in rev-vdW-DF2 and RPBE are such single points on r²SCAN+rVV10's structures, and not those methods' own minima or saddles. RPBE has no dispersion term, so can put a state that dispersion binds, as it does a large adsorbed molecule, far too high.", "search": "Paths were searched with the potential PET-MAD (PET-MAD-S 1.6, learned from r²SCAN without spin), with D3(BJ) added. From 4 choices of reacting atoms it relaxed 224 poses with the bonds half made, tried to climb from 32 of them to saddles, and drove the bonds from 20 other starts, and found 49 paths, repeats included. The choices were of these sorts: over one Al atom; with the molecule's Al brought to an Al atom bonded to nine Al, and its C to an Al atom bonded to nine Al. A second learned potential made 176 further searches for saddles and relaxed 200 poses of the adsorbed gas. The path that is given began as the second potential's proposal. 9 of the lowest paths were then tried in DFT. The record gives one that runs downhill from the gas if there is one, and otherwise the lowest, preferring those without side reactions. Each saddle has a negative curvature in DFT, and was followed down on both sides. A lower path, or another reaction altogether, may exist. Any barrier between the gas and the path's start wasn't searched for in DFT.", "zero_point_terms": "They are harmonic, from the vibrations of 12 atoms at and around the reacting bonds, with all the others held. Each is for r²SCAN+rVV10's own states, and needn't suit a method whose value is between others. None is given for a value whose free molecule isn't wholly among those atoms.", "warnings": "The optimiser's points go through the program's interface for dynamics, which can warn of a trajectory's energy whenever the search jumps to an unrelated structure. A real change of electronic state at a given structure shows against its single point, and is then listed as a doubt."}, "known_errors": ["This sort of step missed our check against measurements. Against 10 barriers from the gas to the dissociation of H₂, CH₄ and NH₃ on elemental metals, derived from experiments, r²SCAN+rVV10 was off by 0.34 eV on average (55% of their mean size), and too low in 9. Of 24 differences over 0.3 eV between those cases, r²SCAN+rVV10 had the right sign in 24, and was off by 0.26 eV (35%) on average. Most of the references are for a rigid face, where ours relaxes. That of H₂ on Ru is on the way in from the gas, where ours is a later saddle. No precursor was checked.", "In 97 random steps of this kind, searched with one potential, a second search with twice the tries found a path more than 0.1 eV lower, or one with no barrier, in 16, where barriers averaged 0.9 eV. Three slower ones hadn't ended, and neither search can find a mechanism that wasn't among its routes.", "On our structures, mostly of non-metals, VASP's single points repeated 133 of r²SCAN+rVV10's barriers to 0.008 eV on average (1% of their mean size), and 159 reaction energies to 0.012 eV (1%). A finer k-mesh moved such values by under 0.01 eV on average (under 1%), and by 0.17 eV at most.", "Energies are electronic ones, extrapolated to no smearing, with no zero-point, thermal or entropy terms and no spin–orbit coupling. They hold for this slab and coverage, and the slab's size wasn't varied for this case."], "reacting_bonds": {"site_and_mechanism": "with the molecule's Al brought to an Al atom bonded to nine Al, and its C to an Al atom bonded to nine Al", "bonds_to_break": ["Al65–C70"], "pairs_that_the_search_drew_together": ["Al65–Al51", "C70–Al52"]}, "outcome": "One saddle was found on the path.", "values": [{"quantity": "barrier", "definition": "The energy of the saddle less that of the path's start.", "eV": {"r²SCAN+rVV10": 0.65, "rev-vdW-DF2": 0.58, "RPBE": 0.64}, "agreement": "The slab's 2 methods with dispersion span 0.07 eV, or 11% of r²SCAN+rVV10's value.", "zero_point_term_to_add_eV": {"r²SCAN+rVV10": -0.02}}, {"quantity": "saddle's energy from the gas", "definition": "The energy of the saddle less that of the reactants apart. It's negative where the saddle lies below the gas's level.", "eV": {"r²SCAN+rVV10": -0.96, "rev-vdW-DF2": -0.94, "RPBE": 0.31}, "agreement": "The slab's 2 methods with dispersion agree on the sign, and span 0.02 eV, or 2% of r²SCAN+rVV10's value. RPBE, without dispersion, has the opposite sign to r²SCAN+rVV10."}, {"quantity": "reverse barrier", "definition": "The energy of the saddle less that of the path's end.", "eV": {"r²SCAN+rVV10": 0.11, "rev-vdW-DF2": 0.12, "RPBE": 0.13}, "agreement": "The slab's 2 methods with dispersion span 0.01 eV, or 9% of r²SCAN+rVV10's value.", "zero_point_term_to_add_eV": {"r²SCAN+rVV10": 0.0}}, {"quantity": "adsorption energy", "definition": "The energy of the path's start less that of the reactants apart. It's negative where the gas binds, before it reacts. Only places near the reacting sites were searched.", "eV": {"r²SCAN+rVV10": -1.61, "rev-vdW-DF2": -1.52, "RPBE": -0.33}, "agreement": "The slab's 2 methods with dispersion agree on the sign, and span 0.09 eV, or 6% of r²SCAN+rVV10's value. RPBE, without dispersion, has the same sign as r²SCAN+rVV10."}, {"quantity": "reaction energy", "definition": "The energy of the path's end less that of the reactants apart. It's negative where the step releases energy. The product is the minimum in which this path ends, and may not be the lowest.", "eV": {"r²SCAN+rVV10": -1.07, "rev-vdW-DF2": -1.06, "RPBE": 0.18}, "agreement": "The slab's 2 methods with dispersion agree on the sign, and span 0.01 eV, or 1% of r²SCAN+rVV10's value. RPBE, without dispersion, has the opposite sign to r²SCAN+rVV10."}, {"quantity": "reaction energy to the lowest product found", "definition": "The same equation's energy, to the lowest product of a separate search over sites and conformers, which a learned potential proposed and DFT relaxed. No path to that product was calculated. This case's series take this value. Its route or site, before it relaxed: with the molecule's Al brought to an Al atom bonded to nine Al, and its C to an Al atom bonded to nine Al. In it Al52 is bonded to C66, Al49, Al51, Al53, Al64, Al56 and Al63; Al65 is bonded to O77, C70, Al55, Al51 and Al50; C66 is bonded to H69, H68, H67 and Al52.", "eV": {"r²SCAN+rVV10": -1.25, "rev-vdW-DF2": -1.26, "RPBE": -0.08}, "agreement": "The slab's 2 methods with dispersion agree on the sign, and span 0.01 eV, or 1% of r²SCAN+rVV10's value. RPBE, without dispersion, has the same sign as r²SCAN+rVV10."}], "rate_constants": {"about": "log₁₀ of rates in s⁻¹ over one saddle at one site, by harmonic transition-state theory. Each takes its method's energies, and r²SCAN+rVV10's quantum vibrations of the atoms that the zero-point terms cover, with those under 50 cm⁻¹ raised to that. The spread is that of the methods with dispersion. It isn't the whole error, since tunnelling, other paths, anharmonic motion and the other atoms' entropy are left out. None is given where a barrier is too low for the theory, or from a molecule that the method binds by under 3kT. They haven't been checked against measurements, and aren't rates of growth or etching.", "tables": [{"of": "From the path's start over the saddle. The molecule can desorb instead, so this doesn't rank gases by how readily they react.", "rates": [{"celsius": 100, "log10_per_second": {"r²SCAN+rVV10": 4.0, "rev-vdW-DF2": 5.1, "RPBE": 4.2}, "spread_in_decades": 1.1}, {"celsius": 200, "log10_per_second": {"r²SCAN+rVV10": 5.9, "rev-vdW-DF2": 6.7, "RPBE": 6.0}, "spread_in_decades": 0.8}, {"celsius": 300, "log10_per_second": {"r²SCAN+rVV10": 7.1, "rev-vdW-DF2": 7.8, "RPBE": 7.2}, "spread_in_decades": 0.7}, {"celsius": 400, "log10_per_second": {"r²SCAN+rVV10": 7.9, "rev-vdW-DF2": 8.5, "RPBE": 8.1}, "spread_in_decades": 0.6}]}, {"of": "Backwards from the path's end over the saddle.", "rates": [{"celsius": 100, "log10_per_second": {"r²SCAN+rVV10": 10.8, "rev-vdW-DF2": 10.7, "RPBE": 10.5}, "spread_in_decades": 0.1}, {"celsius": 200, "log10_per_second": {"r²SCAN+rVV10": 11.1, "rev-vdW-DF2": 11.0, "RPBE": 10.9}, "spread_in_decades": 0.1}, {"celsius": 300, "log10_per_second": {"r²SCAN+rVV10": 11.3, "rev-vdW-DF2": 11.3, "RPBE": 11.1}, "spread_in_decades": 0.0}, {"celsius": 400, "log10_per_second": {"r²SCAN+rVV10": 11.5, "rev-vdW-DF2": 11.4, "RPBE": 11.3}, "spread_in_decades": 0.1}]}]}, "states": {"about": "All of these are r²SCAN+rVV10's, unless a key names another method. An atom's number is its place in the cell, and a bonded neighbour is any atom within about 1.3 times the sum of the covalent radii, which at a saddle can be a mere contact. Energies count from the surface before the step, with any arriving gas far away. An imaginary wavenumber is from DFT's curvature along a direction that the optimiser's model gave, so its size is a lower limit. Bader's charges are left out where their basins were doubtful, and on a slab with covalent bonds between like atoms, where their signs can mislead. Löwdin's are on another scale, and are too positive by the electrons that their orbitals miss, as their mean shows. Where a molecule has no bound empty level, its LUMO is a state of its box. The dipole is the whole cell's, and is positive where its positive end is on top.", "in_order": [{"state": "the surface before the step", "is": "a minimum", "bonded_neighbours_Å": {"Al51": "9 Al at 2.82 to 2.83", "Al52": "9 Al at 2.82 to 2.83"}, "loewdin_charges_e": {"Al51": 0.05, "Al52": 0.05, "mean of all atoms": 0.05}, "work_function_eV": 4.14, "dipole_e_Å": 0.0}, {"state": "the arriving gas", "is": "a molecule of AlC₅H₁₃O", "lengths_Å": {"Al65–C70": 1.95}, "bonded_neighbours_Å": {"Al65": "O77 1.70, C66 1.94, C70 1.95", "C70": "H71 1.09, H73 1.09, H72 1.09, Al65 1.95"}, "bader_charges_e": {"Al65": 2.4, "C70": -0.75}, "loewdin_charges_e": {"Al65": 1.27, "C70": -0.9, "mean of all atoms": 0.03}, "homo_lumo_gap_eV": {"r²SCAN+rVV10": 5.97}}, {"state": "the path's start", "is": "a minimum", "energy_eV": -1.61, "lengths_Å": {"Al65–C70": 1.97, "Al65–Al51": 2.89, "C70–Al52": 3.36}, "bonded_neighbours_Å": {"Al51": "10 Al at 2.80 to 2.90", "Al52": "10 Al at 2.80 to 3.00", "Al65": "O77 1.85, C66 1.97, C70 1.97, Al51 2.89, Al56 2.98, Al52 3.00", "C70": "H71 1.09, H73 1.09, H72 1.10, Al65 1.97"}, "loewdin_charges_e": {"Al51": -0.01, "Al52": 0.03, "Al65": 0.95, "C70": -0.83, "mean of all atoms": 0.05}, "work_function_eV": 3.71, "dipole_e_Å": 0.25, "other_bonds_since_the_reactants": "Al52–Al65, Al56–Al65 and Al56–O77 formed"}, {"state": "the saddle", "is": "a saddle", "energy_eV": -0.96, "lengths_Å": {"Al65–C70": 2.88, "Al65–Al51": 2.54, "C70–Al52": 2.04}, "imaginary_wavenumber_per_cm": 93, "bonded_neighbours_Å": {"Al51": "10 Al at 2.54 to 2.98", "Al52": "C70 2.04, Al64 2.85, Al63 2.87, Al49 2.87, Al51 2.87, Al53 2.91, Al56 2.97", "Al65": "O77 1.80, C66 1.95, Al51 2.54, Al56 2.85", "C70": "H72 1.09, H73 1.10, H71 1.10, Al52 2.04"}, "loewdin_charges_e": {"Al51": -0.1, "Al52": 0.28, "Al65": 0.86, "C70": -0.79, "mean of all atoms": 0.05}, "work_function_eV": 3.48, "dipole_e_Å": 0.4, "other_bonds_since_the_reactants": "Al56–Al65 and Al56–O77 formed"}, {"state": "the path's end", "is": "a minimum", "energy_eV": -1.07, "lengths_Å": {"Al65–C70": 3.66, "Al65–Al51": 2.63, "C70–Al52": 2.01}, "bonded_neighbours_Å": {"Al51": "10 Al at 2.63 to 2.98", "Al52": "C70 2.01, Al64 2.82, Al49 2.83, Al51 2.88, Al63 2.88, Al53 2.89, Al56 2.95", "Al65": "O77 1.84, C66 1.95, Al51 2.63, Al55 2.68, Al56 2.82", "C70": "H72 1.09, H71 1.09, H73 1.09, Al52 2.01"}, "loewdin_charges_e": {"Al51": -0.08, "Al52": 0.3, "Al65": 0.76, "C70": -0.78, "mean of all atoms": 0.05}, "work_function_eV": 3.62, "dipole_e_Å": 0.31, "other_bonds_since_the_reactants": "Al55–Al65, Al56–Al65 and Al56–O77 formed"}]}, "structures": {"about": "Positions in Å of the reacting groups and the atoms that hold them, with the vacuum along +z. The slab is periodic in its plane, so two bonded atoms may be printed a cell apart. The minima and saddles are r²SCAN+rVV10's.", "the path's start": "Al51 2.79 1.62 12.90; Al52 1.39 4.05 12.89; Al55 5.65 1.62 12.86; Al56 4.27 4.09 13.23; Al65 2.59 3.00 15.43; C66 3.01 1.30 16.34; H67 3.10 1.49 17.42; H68 3.93 0.83 16.00; H69 2.20 0.57 16.21; C70 1.13 4.05 16.23; H71 1.08 5.09 15.91; H72 1.26 4.04 17.32; H73 0.15 3.60 16.03; C74 5.87 3.50 16.68; C75 5.02 4.59 16.05; C76 4.24 5.41 17.05; O77 4.10 3.99 15.09; H78 6.62 3.96 17.34; H79 6.39 2.92 15.92; H80 5.25 2.82 17.28; H81 5.67 5.26 15.46; H82 4.93 5.94 17.72; H83 3.62 6.14 16.55; H84 3.60 4.77 17.67", "the saddle": "Al51 2.79 1.62 12.86; Al52 1.36 4.05 13.41; Al55 5.65 1.61 12.93; Al56 4.31 4.17 13.14; Al65 3.48 2.36 15.18; C66 3.27 1.58 16.96; H67 3.11 2.34 17.73; H68 4.14 0.99 17.23; H69 2.41 0.91 16.97; C70 1.13 4.02 15.44; H71 0.24 4.63 15.64; H72 1.94 4.47 16.01; H73 0.90 3.03 15.85; C74 6.13 3.72 16.71; C75 5.19 4.67 15.99; C76 4.32 5.49 16.93; O77 4.35 3.94 15.05; H78 6.83 4.29 17.33; H79 6.70 3.13 15.99; H80 5.57 3.04 17.36; H81 5.79 5.35 15.37; H82 4.95 6.10 17.57; H83 3.66 6.15 16.36; H84 3.71 4.84 17.56", "the path's end": "Al51 2.75 1.65 12.87; Al52 1.32 4.09 13.40; Al55 5.72 1.58 12.92; Al56 4.27 4.14 13.18; Al65 4.16 2.03 15.05; C66 3.91 1.18 16.79; H67 3.47 1.88 17.52; H68 4.85 0.80 17.20; H69 3.23 0.33 16.70; C70 1.10 4.01 15.40; H71 0.16 4.49 15.70; H72 1.92 4.51 15.92; H73 1.07 2.97 15.75; C74 6.23 3.83 16.69; C75 5.19 4.67 15.99; C76 4.26 5.39 16.93; O77 4.40 3.85 15.07; H78 6.89 4.47 17.27; H79 6.84 3.27 15.97; H80 5.76 3.12 17.39; H81 5.70 5.40 15.36; H82 4.84 6.03 17.60; H83 3.55 6.02 16.38; H84 3.70 4.68 17.54"}, "run_times": ["search for the step's paths with the learned potential PET-MAD and D3(BJ) (84 atoms): 1,984 s on 16 vCPUs (Intel Xeon).", "first guesses at the step's saddles with the learned potential PET-MAD and D3(BJ) (84 atoms): 304 s on 16 vCPUs (Intel Xeon).", "searches for saddles and their ends with a learned potential, and not DFT, 3 runs (84 atoms): 17 to 117 s each on one shared H100.", "turning groups about their bonds, with no energies: 3 s on 4 vCPUs (AMD EPYC).", "relaxations with a learned potential, and not DFT, 2 runs (84 atoms): 19 to 25 s each on one shared H100.", "checks of the proposed structures with the learned potential PET-MAD and D3(BJ), 2 runs (84 atoms): 18 to 167 s each on 8 vCPUs (AMD EPYC).", "r²SCAN+rVV10 relaxation in our DFT code, with the learned potential PET-MAD choosing the steps, 9 runs (64 to 84 atoms): 37 to 267 s each on 16 vCPUs (AMD EPYC, Intel Xeon).", "r²SCAN+rVV10 single point in our DFT code, with a search for lower electronic states, 12 runs (64 to 84 atoms): 117 to 351 s each on 16 vCPUs (AMD EPYC, AMD EPYC 9755, Intel Xeon, Intel Xeon 6975P-C).", "r²SCAN+rVV10 relaxation of a molecule in our DFT code, with the learned potential PET-MAD choosing the steps (20 atoms): 46 s on 8 vCPUs (AMD EPYC).", "r²SCAN+rVV10 single point of a molecule in our DFT code, with a search for lower electronic states (20 atoms): 35 s on 8 vCPUs (AMD EPYC).", "r²SCAN+rVV10 search for saddles and their ends in our DFT code, with the learned potential PET-MAD choosing the steps (84 atoms): 2,281 s on 16 vCPUs (AMD EPYC).", "search for the lowest product with the learned potential PET-MAD and D3(BJ) (84 atoms): 696 s on 16 vCPUs (AMD EPYC).", "rev-vdW-DF2 single point in our DFT code, with a search for lower electronic states, 2 runs (64 to 84 atoms): 95 to 136 s each on 16 vCPUs (AMD EPYC, Intel Xeon).", "RPBE single point in our DFT code, with a search for lower electronic states, 2 runs (64 to 84 atoms): 90 to 164 s each on 16 vCPUs (AMD EPYC, Intel Xeon).", "rev-vdW-DF2 single point of a molecule in our DFT code, with a search for lower electronic states (20 atoms): 29 s on 8 vCPUs (AMD EPYC).", "RPBE single point of a molecule in our DFT code, with a search for lower electronic states (20 atoms): 18 s on 8 vCPUs (AMD EPYC).", "rev-vdW-DF2 single points on 3 structures in our DFT code, with a search for lower electronic states (84 atoms): 450 s on 16 vCPUs (AMD EPYC 9755).", "RPBE single points on 3 structures in our DFT code, with a search for lower electronic states (84 atoms): 470 s on 16 vCPUs (Intel Xeon).", "r²SCAN+rVV10 force constants by finite differences in our DFT code, 4 runs (64 to 84 atoms): 149 to 1,514 s each on 16 vCPUs (AMD EPYC, AMD EPYC 9755, Intel Xeon).", "r²SCAN+rVV10 force constants by finite differences in our DFT code (20 atoms): 292 s on 8 vCPUs (AMD EPYC)."]}